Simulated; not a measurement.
{"material": "CaHfO₃/YLuO₃ on KTaO₃(001)", "family": "junctions of perovskite oxides", "design": {"substrate": "KTaO3", "face": "001", "first": "CaHfO3", "second": "YLuO3"}, "junction": "CaHfO₃/YLuO₃ on KTaO₃(001)", "structure": "perovskite", "substrate": "KTaO₃", "face": "(001)", "method": {"program": "dft", "version": "0.2.0 for most permittivities and relaxations of superlattices", "settings": "PAW at 520 eV. Each layer is relaxed in r²SCAN as a strained bulk crystal. Its band edges are those of a dielectric-dependent hybrid, which is PBE0 with its share of exact exchange set once to the inverse of the layer's electronic permittivity in r²SCAN. r²SCAN adds the shifts from a finer k-mesh and from spin–orbit coupling. The potentials at the atoms of an r²SCAN superlattice line up the two layers, whose middles are held while the interfaces relax, and the barriers are the mean of its two interfaces'."}, "check_against_measurements": {"summary": "The barrier for holes was compared with five measured junctions (Schafranek et al., 2011; Treske et al., 2015; Baniecki et al., 2017; Kim et al., 2019; Hoffmann et al., 2026), which are too few for a verdict. Two of the five are photoemission values that their authors think 0.3 and 0.4 eV too small, and two more junctions were left out since laboratories disagree. Its mean error was 0.58 eV in a value, more than the measured values' mean size of 0.34 eV, and 0.43 eV in a change between two junctions, which beats predicting no change (0.73 eV) only through one of the five. Two barriers calculated as 1.1 eV were measured as 0.16 and 0.30 eV, and one calculated as −0.54 eV as 0.15 eV. HSE06, which hadn't been chosen beforehand, did better on the same five, with 0.37 eV in a value and 0.16 eV in a change. The barrier for electrons did worse than predicting no change, with a mean error of 1.2 eV on six junctions, whose values were derived from valence offsets and gaps, or from tunnelling fits that their authors call underestimates (Kim et al., 2017 and 2019; Cho et al., 2021). Alloys and the gaps are unchecked.", "properties": {"barrier for holes": {"bar": "missed, with too few cases, an error in a change of 0.43 eV, against a bar of 0.35 and 0.73 for predicting no change, and an error in a value of 0.58 eV, against a bar of 0.17", "least_change_taken_as_resolved": "0.75 eV"}}, "failed": {"barrier for electrons": "an error in a change of 0.83 eV, against a bar of 0.13 and 0.27 for predicting no change"}}, "warnings": "An alloy is one small ordered cell, the interfaces are undoped, and the atoms don't vibrate. Whether a layer could be grown, or would relax its strain, separate or take another structure, is untested. Each bulk layer keeps a centre of inversion, so a ferroelectric is calculated unpolarised. The superlattice's free planes can polarise. In five junctions with a titanate, barring their moves in the plane changed the r²SCAN line-up by up to 0.05 eV. Relaxed in the DFT code's r²SCAN, eleven alloys' lattice constants lay from 0.1% below to 0.8% above the interpolated ones, so an alloy's strains can be out by that much. Two B cations in equal amounts are in rock-salt order, whose gap may be far from a random alloy's. The layers share an AO plane at one interface and a BO₂ plane at the other, and the barriers are the mean of the two. Those planes leave no charge even where the cations' valences differ, so any electron gas is left out.", "definitions": "The barrier for electrons is the second layer's conduction edge less the first's, and that for holes is the first's valence edge less the second's. Of the four methods, the last is the result, and the only one that the check against measurements speaks of. The substrate only sets the lattice in the plane. Strain is positive under tension, against a lattice that in an alloy is interpolated linearly between calculated ones.", "barriers_from_the_first_layer_into_the_second_eV": {"r²SCAN": {"electrons": 0.843, "holes": -1.129}, "HSE06": {"electrons": 0.646, "holes": -0.809}, "dielectric-dependent hybrid": {"electrons": 0.611, "holes": -0.83}, "that hybrid with spin–orbit coupling": {"electrons": 0.639, "holes": -0.99}}, "calculated_alignment": "staggered (type II)", "layers": [{"material": "CaHfO₃", "is_an_ordered_model_of_an_alloy": false, "strains_along_the_cell_vectors_in_the_plane_percent": [0.04, 0.04], "principal_strains_in_the_plane_percent": [0.04, 0.04], "strain_along_the_growth_percent": -0.06, "mean_bonds_A": {"Hf–O": 2.082}, "mean_B_O_B_angles_degrees": {"in the plane": 147.2, "across the plane": 145.7}, "electronic_permittivity_r2scan": 4.09, "share_of_exact_exchange": 0.245, "orbitals_of_the_edges_r2scan": {"valence": {"O 2p": 0.982, "Hf 5p": 0.007, "Hf 4f": 0.009}, "conduction": {"O 2p": 0.034, "Hf 5d": 0.966}}, "gap_eV": {"r²SCAN": 4.946, "HSE06": 6.058, "dielectric-dependent hybrid": 6.763, "that hybrid with spin–orbit coupling": 6.695}, "structure_before_relaxing_A": {"symbols": ["O", "O", "O", "O", "O", "O", "O", "O", "O", "O", "O", "O", "Hf", "Hf", "Hf", "Hf", "Ca", "Ca", "Ca", "Ca"], "cell": [[5.643, 0.0, 0.0], [0.0, 5.643, 0.0], [0.0, 0.0, 7.975304]], "positions": [[1.269675, 1.551825, -0.199397], [4.091175, 1.269675, 0.199397], [1.551825, 4.373325, -0.199397], [4.373325, 4.091175, 0.199397], [0.28213, 0.0, 1.993826], [2.53937, 2.8215, 1.993826], [1.269675, 1.551825, 4.187049], [4.091175, 1.269675, 3.788255], [1.551825, 4.373325, 4.187049], [4.373325, 4.091175, 3.788255], [-0.28213, 0.0, 5.981478], [3.10363, 2.8215, 5.981478], [0.0, 0.0, 0.0], [2.8215, 2.8215, 0.0], [0.0, 0.0, 3.987652], [2.8215, 2.8215, 3.987652], [2.8215, 0.0, 1.993826], [0.0, 2.8215, 1.993826], [2.8215, 0.0, 5.981478], [0.0, 2.8215, 5.981478]]}, "structure_after_relaxing_A": {"symbols": ["O", "O", "O", "O", "O", "O", "O", "O", "O", "O", "O", "O", "Hf", "Hf", "Hf", "Hf", "Ca", "Ca", "Ca", "Ca"], "cell": [[5.643, 0.0, 0.0], [0.0, 5.643, 0.0], [0.0, 0.0, 7.972206]], "positions": [[1.129533, 1.690237, 7.539489], [3.951033, 1.131263, 0.432716], [1.691967, 4.511737, 7.539489], [4.513467, 3.952763, 0.432716], [0.579225, 0.209389, 1.993051], [2.242275, 3.030889, 1.993051], [1.129533, 1.690237, 4.418819], [3.951033, 1.131263, 3.553387], [1.691967, 4.511737, 4.418819], [4.513467, 3.952763, 3.553387], [5.063775, -0.209389, 5.979154], [3.400725, 2.612111, 5.979154], [0.0, -0.0, -0.0], [2.8215, 2.8215, -0.0], [0.0, -0.0, 3.986103], [2.8215, 2.8215, 3.986103], [2.878984, -0.253454, 1.993051], [-0.057484, 2.568046, 1.993051], [2.764016, 0.253454, 5.979154], [0.057484, 3.074954, 5.979154]]}}, {"material": "YLuO₃", "is_an_ordered_model_of_an_alloy": false, "strains_along_the_cell_vectors_in_the_plane_percent": [-1.93, -1.93], "principal_strains_in_the_plane_percent": [-1.93, -1.93], "strain_along_the_growth_percent": 3.09, "mean_bonds_A": {"Lu–O": 2.201}, "warning": "The spin–orbit shift of a valence edge with Lu 4f in it is r²SCAN's, and is too large. In LaLuO₃ the DFT code gives 0.21 eV in r²SCAN, and 0.04 eV in the hybrid itself.", "mean_B_O_B_angles_degrees": {"in the plane": 135.5, "across the plane": 132.5}, "electronic_permittivity_r2scan": 4.13, "share_of_exact_exchange": 0.242, "orbitals_of_the_edges_r2scan": {"valence": {"O 2p": 0.689, "Lu 5p": 0.01, "Lu 4f": 0.299}, "conduction": {"O 2s": 0.191, "O 2p": 0.056, "Lu 5s": 0.011, "Lu 6s": 0.156, "Lu 5d": 0.072, "Y 4s": 0.01, "Y 5s": 0.306, "Y 4d": 0.199}}, "gap_eV": {"r²SCAN": 4.66, "HSE06": 5.895, "dielectric-dependent hybrid": 6.544, "that hybrid with spin–orbit coupling": 6.344}, "structure_before_relaxing_A": {"symbols": ["O", "O", "O", "O", "O", "O", "O", "O", "O", "O", "O", "O", "Lu", "Lu", "Lu", "Lu", "Y", "Y", "Y", "Y"], "cell": [[5.643, 0.0, 0.0], [0.0, 5.643, 0.0], [0.0, 0.0, 8.23266]], "positions": [[1.269675, 1.551825, -0.205826], [4.091175, 1.269675, 0.205826], [1.551825, 4.373325, -0.205826], [4.373325, 4.091175, 0.205826], [0.282137, 0.0, 2.058165], [2.539363, 2.8215, 2.058165], [1.269675, 1.551825, 4.322156], [4.091175, 1.269675, 3.910504], [1.551825, 4.373325, 4.322156], [4.373325, 4.091175, 3.910504], [-0.282137, 0.0, 6.174495], [3.103637, 2.8215, 6.174495], [0.0, 0.0, 0.0], [2.8215, 2.8215, 0.0], [0.0, 0.0, 4.11633], [2.8215, 2.8215, 4.11633], [2.8215, 0.0, 2.058165], [0.0, 2.8215, 2.058165], [2.8215, 0.0, 6.174495], [0.0, 2.8215, 6.174495]]}, "structure_after_relaxing_A": {"symbols": ["O", "O", "O", "O", "O", "O", "O", "O", "O", "O", "O", "O", "Lu", "Lu", "Lu", "Lu", "Y", "Y", "Y", "Y"], "cell": [[5.643, 0.0, 0.0], [0.0, 5.643, 0.0], [0.0, 0.0, 8.388643]], "positions": [[1.095072, 1.726242, 7.70552], [3.916572, 1.095258, 0.683124], [1.726428, 4.547742, 7.70552], [4.547928, 3.916758, 0.683124], [0.825901, 0.409324, 2.097161], [1.995599, 3.230824, 2.097161], [1.095072, 1.726242, 4.877446], [3.916572, 1.095258, 3.511198], [1.726428, 4.547742, 4.877446], [4.547928, 3.916758, 3.511198], [4.817099, -0.409324, 6.291483], [3.647401, 2.412176, 6.291483], [-0.0, 0.0, 0.0], [2.8215, 2.8215, 0.0], [0.0, 0.0, 4.194322], [2.8215, 2.8215, 4.194322], [2.958009, -0.304201, 2.097161], [-0.136509, 2.517299, 2.097161], [2.684991, 0.304201, 6.291483], [0.136509, 3.125701, 6.291483]]}}], "superlattice": {"thicknesses_A": {"CaHfO₃": 21.9, "YLuO₃": 27.3}, "atoms_held": [1, 3, 6, 8, 11, 14, 17, 20, 23, 26, 29, 31, 34, 36, 39, 42, 45, 48, 51, 53, 56, 59, 63, 66, 70, 73, 76, 79, 82, 85, 89, 92, 95, 98, 102, 105, 108, 111, 115, 118], "structure_before_relaxing_A": {"symbols": ["O", "O", "O", "O", "O", "O", "O", "O", "O", "O", "O", "O", "O", "O", "O", "O", "O", "O", "O", "O", "O", "O", "O", "O", "O", "O", "O", "O", "O", "O", "O", "O", "O", "Hf", "Hf", "Hf", "Hf", "Hf", "Hf", "Hf", "Hf", "Hf", "Hf", "Hf", "Ca", "Ca", "Ca", "Ca", "Ca", "Ca", "Ca", "Ca", "Ca", "Ca", "Ca", "O", "O", "O", "O", "O", "O", "O", "O", "O", "O", "O", "O", "O", "O", "O", "O", "O", "O", "O", "O", "O", "O", "O", "O", "O", "O", "O", "O", "O", "O", "O", "O", "O", "O", "O", "O", "O", "O", "O", "Lu", "Lu", "Lu", "Lu", "Lu", "Lu", "Lu", "Lu", "Lu", "Lu", "Lu", "Lu", "Lu", "Y", "Y", "Y", "Y", "Y", "Y", "Y", "Y", "Y", "Y", "Y", "Y", "Y"], "cell": [[5.643, 0.0, 0.0], [0.0, 5.643, 0.0], [0.0, 0.0, 49.186656]], "positions": [[1.129533, 1.690237, 48.75394], [1.129533, 1.690237, 7.539489], [1.129533, 1.690237, 15.511695], [3.951033, 1.131263, 8.404922], [3.951033, 1.131263, 16.377128], [1.691967, 4.511737, 48.75394], [1.691967, 4.511737, 7.539489], [1.691967, 4.511737, 15.511695], [4.513467, 3.952763, 8.404922], [4.513467, 3.952763, 16.377128], [0.579225, 0.209389, 1.993051], [0.579225, 0.209389, 9.965257], [0.579225, 0.209389, 17.937463], [2.242275, 3.030889, 1.993051], [2.242275, 3.030889, 9.965257], [2.242275, 3.030889, 17.937463], [1.129533, 1.690237, 4.418819], [1.129533, 1.690237, 12.391025], [1.129533, 1.690237, 20.363231], [3.951033, 1.131263, 3.553387], [3.951033, 1.131263, 11.525593], [3.951033, 1.131263, 19.497799], [1.691967, 4.511737, 4.418819], [1.691967, 4.511737, 12.391025], [1.691967, 4.511737, 20.363231], [4.513467, 3.952763, 3.553387], [4.513467, 3.952763, 11.525593], [4.513467, 3.952763, 19.497799], [5.063775, 5.433611, 5.979154], [5.063775, 5.433611, 13.95136], [3.400725, 2.612111, 5.979154], [3.400725, 2.612111, 13.95136], [3.400725, 2.612111, 21.923566], [-0.0, -0.0, 0.0], [-0.0, -0.0, 7.972206], [-0.0, -0.0, 15.944412], [2.8215, 2.8215, 7.972206], [2.8215, 2.8215, 15.944412], [-0.0, -0.0, 3.986103], [-0.0, -0.0, 11.958309], [-0.0, -0.0, 19.930515], [2.8215, 2.8215, 3.986103], [2.8215, 2.8215, 11.958309], [2.8215, 2.8215, 19.930515], [2.878984, 5.389546, 1.993051], [2.878984, 5.389546, 9.965257], [2.878984, 5.389546, 17.937463], [5.585516, 2.568046, 1.993051], [5.585516, 2.568046, 9.965257], [5.585516, 2.568046, 17.937463], [2.764016, 0.253454, 5.979154], [2.764016, 0.253454, 13.95136], [0.057484, 3.074954, 5.979154], [0.057484, 3.074954, 13.95136], [0.057484, 3.074954, 21.923566], [1.095072, 1.726242, 23.337604], [1.095072, 1.726242, 31.726247], [1.095072, 1.726242, 40.11489], [3.916572, 1.095258, 24.703851], [3.916572, 1.095258, 33.092494], [3.916572, 1.095258, 41.481137], [3.916572, 1.095258, 0.683124], [1.726428, 4.547742, 23.337604], [1.726428, 4.547742, 31.726247], [1.726428, 4.547742, 40.11489], [4.547928, 3.916758, 24.703851], [4.547928, 3.916758, 33.092494], [4.547928, 3.916758, 41.481137], [4.547928, 3.916758, 0.683124], [0.825901, 0.409324, 26.117888], [0.825901, 0.409324, 34.506531], [0.825901, 0.409324, 42.895174], [1.995599, 3.230824, 26.117888], [1.995599, 3.230824, 34.506531], [1.995599, 3.230824, 42.895174], [1.095072, 1.726242, 28.898173], [1.095072, 1.726242, 37.286816], [1.095072, 1.726242, 45.675459], [3.916572, 1.095258, 27.531925], [3.916572, 1.095258, 35.920568], [3.916572, 1.095258, 44.309211], [1.726428, 4.547742, 28.898173], [1.726428, 4.547742, 37.286816], [1.726428, 4.547742, 45.675459], [4.547928, 3.916758, 27.531925], [4.547928, 3.916758, 35.920568], [4.547928, 3.916758, 44.309211], [4.817099, 5.233676, 21.923567], [4.817099, 5.233676, 30.31221], [4.817099, 5.233676, 38.700853], [4.817099, 5.233676, 47.089496], [3.647401, 2.412176, 30.31221], [3.647401, 2.412176, 38.700853], [3.647401, 2.412176, 47.089496], [-0.0, -0.0, 24.020727], [-0.0, -0.0, 32.40937], [-0.0, -0.0, 40.798013], [2.8215, 2.8215, 24.020727], [2.8215, 2.8215, 32.40937], [2.8215, 2.8215, 40.798013], [2.8215, 2.8215, -0.0], [-0.0, -0.0, 28.215049], [-0.0, -0.0, 36.603692], [-0.0, -0.0, 44.992335], [2.8215, 2.8215, 28.215049], [2.8215, 2.8215, 36.603692], [2.8215, 2.8215, 44.992335], [2.958009, 5.338799, 26.117888], [2.958009, 5.338799, 34.506531], [2.958009, 5.338799, 42.895174], [5.506491, 2.517299, 26.117888], [5.506491, 2.517299, 34.506531], [5.506491, 2.517299, 42.895174], [2.684991, 0.304201, 21.923567], [2.684991, 0.304201, 30.31221], [2.684991, 0.304201, 38.700853], [2.684991, 0.304201, 47.089496], [0.136509, 3.125701, 30.31221], [0.136509, 3.125701, 38.700853], [0.136509, 3.125701, 47.089496]]}, "structure_after_relaxing_A": {"symbols": ["O", "O", "O", "O", "O", "O", "O", "O", "O", "O", "O", "O", "O", "O", "O", "O", "O", "O", "O", "O", "O", "O", "O", "O", "O", "O", "O", "O", "O", "O", "O", "O", "O", "Hf", "Hf", "Hf", "Hf", "Hf", "Hf", "Hf", "Hf", "Hf", "Hf", "Hf", "Ca", "Ca", "Ca", "Ca", "Ca", "Ca", "Ca", "Ca", "Ca", "Ca", "Ca", "O", "O", "O", "O", "O", "O", "O", "O", "O", "O", "O", "O", "O", "O", "O", "O", "O", "O", "O", "O", "O", "O", "O", "O", "O", "O", "O", "O", "O", "O", "O", "O", "O", "O", "O", "O", "O", "O", "O", "Lu", "Lu", "Lu", "Lu", "Lu", "Lu", "Lu", "Lu", "Lu", "Lu", "Lu", "Lu", "Lu", "Y", "Y", "Y", "Y", "Y", "Y", "Y", "Y", "Y", "Y", "Y", "Y", "Y"], "cell": [[5.643, 0.0, 0.0], [0.0, 5.643, 0.0], [0.0, 0.0, 49.186656]], "positions": [[1.09126, 1.557163, 48.551701], [1.129533, 1.690237, 7.539489], [1.123451, 1.69689, 15.528562], [3.951033, 1.131263, 8.404922], [3.946781, 1.125464, 16.369288], [1.628876, 4.458306, 48.532686], [1.691967, 4.511737, 7.539489], [1.699909, 4.51824, 15.519935], [4.513467, 3.952763, 8.404922], [4.52305, 3.942265, 16.360365], [0.521012, 0.207545, 1.945387], [0.579225, 0.209389, 9.965257], [0.567562, 0.199605, 17.943514], [2.269666, 3.06228, 2.019841], [2.242275, 3.030889, 9.965257], [2.251943, 3.040464, 17.945581], [1.119853, 1.701408, 4.384328], [1.129533, 1.690237, 12.391025], [1.190696, 1.639487, 20.381565], [3.93694, 1.119615, 3.564881], [3.951033, 1.131263, 11.525593], [3.944807, 1.109236, 19.481429], [1.703284, 4.536487, 4.399155], [1.691967, 4.511737, 12.391025], [1.727448, 4.533041, 20.420191], [4.54017, 3.937442, 3.57827], [4.513467, 3.952763, 11.525593], [4.554017, 3.925091, 19.453987], [5.069122, 5.440137, 5.974606], [5.063775, 5.433611, 13.95136], [3.398004, 2.612533, 5.985243], [3.400725, 2.612111, 13.95136], [3.492099, 2.511851, 21.881885], [-0.077666, -0.06988, -0.060592], [0.0, 0.0, 7.972206], [-0.001415, -0.005781, 15.947811], [2.8215, 2.8215, 7.972206], [2.825316, 2.821521, 15.947698], [-0.012493, 0.000491, 3.97969], [0.0, 0.0, 11.958309], [-0.034162, -0.009698, 19.953474], [2.831073, 2.827307, 3.976757], [2.8215, 2.8215, 11.958309], [2.871539, 2.837468, 19.949142], [2.799058, 5.393761, 2.05495], [2.878984, 5.389546, 9.965257], [2.860636, 5.395763, 17.916678], [5.670846, 2.572917, 2.054163], [5.585516, 2.568046, 9.965257], [5.611639, 2.55407, 17.903207], [2.764436, 0.258951, 5.980007], [2.764016, 0.253454, 13.95136], [0.053531, 3.075618, 5.97431], [0.057484, 3.074954, 13.95136], [0.091333, 3.072121, 21.941206], [1.179304, 1.672082, 23.294068], [1.095072, 1.726242, 31.726247], [1.095962, 1.719227, 40.112514], [3.989444, 1.124046, 24.662275], [3.916572, 1.095258, 33.092494], [3.92941, 1.099682, 41.48634], [3.779741, 0.815048, 0.295706], [1.871902, 4.63307, 23.420209], [1.726428, 4.547742, 31.726247], [1.722265, 4.538736, 40.107919], [4.573008, 3.921699, 24.677233], [4.547928, 3.916758, 33.092494], [4.532272, 3.925105, 41.495362], [4.784282, 3.714039, 0.313116], [0.85862, 0.420905, 26.119639], [0.825901, 0.409324, 34.506531], [0.849412, 0.404207, 42.905499], [1.989442, 3.240123, 26.113433], [1.995599, 3.230824, 34.506531], [1.978242, 3.225857, 42.899054], [1.103865, 1.721182, 28.902138], [1.095072, 1.726242, 37.286816], [1.104889, 1.69095, 45.737433], [3.937948, 1.120082, 27.486284], [3.916572, 1.095258, 35.920568], [3.962611, 1.102366, 44.293718], [1.707377, 4.533884, 28.915694], [1.726428, 4.547742, 37.286816], [1.743989, 4.524453, 45.720221], [4.526685, 3.944208, 27.500425], [4.547928, 3.916758, 35.920568], [4.528149, 3.921852, 44.314373], [4.920453, 5.378357, 21.891987], [4.812709, 5.23575, 30.306117], [4.817099, 5.233676, 38.700853], [4.873466, 5.24318, 47.116254], [3.649841, 2.412357, 30.303701], [3.647401, 2.412176, 38.700853], [3.626426, 2.400192, 47.046192], [0.079966, -0.0119, 24.040561], [0.0, 0.0, 32.40937], [0.008734, -0.006101, 40.80301], [2.796166, 2.824713, 24.047929], [2.8215, 2.8215, 32.40937], [2.812978, 2.816389, 40.803532], [2.890544, 2.779179, -0.053835], [0.005799, 0.004314, 28.204823], [0.0, 0.0, 36.603692], [0.039317, -0.02592, 44.9858], [2.818399, 2.828349, 28.204228], [2.8215, 2.8215, 36.603692], [2.799229, 2.79304, 44.986698], [2.995431, 5.345118, 26.058555], [2.958009, 5.338799, 34.506531], [2.989491, 5.324904, 42.905037], [5.488491, 2.516984, 26.108227], [5.506491, 2.517299, 34.506531], [5.481267, 2.50389, 42.902088], [2.712435, 0.336597, 21.951749], [2.679669, 0.305287, 30.311355], [2.684991, 0.304201, 38.700853], [2.689075, 0.276317, 47.165817], [0.142134, 3.129189, 30.31107], [0.136509, 3.125701, 38.700853], [0.116965, 3.074775, 47.164284]]}}, "run_times": ["r²SCAN relaxation of a strained layer in the DFT code, 4 runs (20 atoms): 42 to 149 s each on 16 vCPUs (AMD EPYC, Intel Xeon).", "r²SCAN bands and permittivity of a strained layer in the DFT code, 2 runs (20 atoms): 70 to 122 s each on 16 vCPUs (AMD EPYC, Intel Xeon).", "r²SCAN, HSE06, dielectric-dependent hybrid and spin–orbit levels of a strained layer in the DFT code, 2 runs (20 atoms): 144 to 336 s each on 16 vCPUs (AMD EPYC, Intel Xeon).", "r²SCAN relaxation of the superlattice (120 atoms): 388 s on 16 vCPUs (Intel Xeon)."]}